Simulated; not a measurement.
{"conductor": "Cu (fcc)", "grain_boundary": "asymmetric 35.4° boundary (1 -4 1)/(-11 -4 5) (Σ27)", "guest": "O", "series": ["One O atom in each repeat of the asymmetric 35.4° boundary (1 -4 1)/(-11 -4 5) (Σ27) of Cu (fcc)"], "method_of_the_energies": "Plane-wave PAW DFT in our DFT code, at 0 K, without vibrations or spin–orbit coupling. The periodic cell has 230 atoms, and two boundaries about 16 Å apart, which an inversion makes alike. r²SCAN relaxed its atoms (to 0.015 eV/Å, on a coarser mesh, and without the program's test for saddles) and its third vector. The energies are single points on a mesh of 24 k-points in the whole zone, in a single layer along the normal, with a Gaussian smearing of 0.15 eV extrapolated to none, and with the search for lower electronic states on. Those in PBEsol and RPBE are on r²SCAN's structures, scaled evenly to each method's own bulk volume. The plane waves fade out smoothly around 540 eV in r²SCAN, 510 eV in PBEsol and 510 eV in RPBE. The segregation energy is the cost of moving the guest to the boundary from the perfect crystal, so a negative one favours the boundary. In the perfect crystal the guest has the lowest of 3 forms that r²SCAN relaxed, in holes that a learned potential proposed or in an atom's place. That cell is fixed, and has 144 sites and 78 k-points. Any of the host's atoms that are gained or lost count at the bulk's energy. The clean boundary has the same cutoffs and k-points.", "method_of_the_resistance": "Landauer transmission at zero bias between two semi-infinite perfect crystals, from plane-wave PAW DFT in our DFT code, in r²SCAN, PBEsol and LAK (the meta-GGA of Lebeda, Aschebrock and Kümmel), all on one structure. The junction's potential comes from a slab of 332 atoms, with about 15 Å or more of each crystal, k-points that span 38 Å or more, a Gaussian smearing of 0.1 eV and no search for lower electronic states. Each crystal's potential comes from a bulk run of its own. The plane waves fade out smoothly around 540 eV in r²SCAN, 510 eV in PBEsol and 570 eV in LAK. The conductance per area, G, is averaged over the electrons' energies at 300 K, with the atoms at rest, and is summed over 72 inequivalent k-points in r²SCAN, on a fixed mesh of 14×10. With G₁ and G₂ the perfect crystals' ballistic conductances, the specific resistance is 1/G − (1/G₁ + 1/G₂)/2, a formula that takes the arriving electrons' directions to be randomised. 1 fΩ m² is 10⁻¹⁵ Ω m². The junction is one boundary of the periodic cell, cut midway to the next on each side, and not relaxed again. The program's second, refined self-consistent run was left out.", "structure_found_by": "The clean boundary is the lowest that r²SCAN relaxed after a search on learned potentials. The learned potential PET-MAD relaxed one O atom in each of 158 of the boundary's holes, which gave 91 unlike sites that lie within 4 Å of its plane and beside a disturbed atom. This series takes that potential's three lowest, and others spread evenly over its ranks. This one was number 1 from the lowest, and r²SCAN relaxed it, with no annealing. The guests repeat with the cell.", "tests": "For three lone O and C atoms at such boundaries in Ru and Cu, finer meshes at the boundary changed the segregation energy by at most 0.025 eV (2.5%). A finer sum over k-points, with 15 Å of each crystal in place of 11, changed the added resistance by at most 3% of itself. Thicker grains weren't tested with a guest. Without one, grains about 1.7 times as thick changed the resistance by 7% in MoSi2, by 4% in Cu and by under 2% in seven other conductors. On 15 ordered grain boundaries in 11 conductors, 25 Å of each crystal in the slab changed the resistance by at most 0.5%. As a second code, SIESTA with TBtrans repeated 21 of our smaller general boundaries and faults in PBEsol, on the same structures and by the same formula. Of those, 9 had guests, and all were drawn at random. Our DFT code's whole resistance differed from SIESTA's by a median 0.9%, and by at most 19%.", "lab_check": "We found no usable measurement of what a known amount of an impurity adds to a boundary's resistance. On elemental metals' clean boundaries this method missed its lab check, as in earlier studies, since real polycrystals resisted up to several times as much. These energies haven't been compared with measurements.", "geometry": {"chosen": "At random, from the boundaries with unlike planes on the two sides that fit a small periodic cell, are turned by over 15° and lie over 10° from a symmetric one, leaving out those near Σ3 to Σ11. It stands for a general boundary, but isn't a draw from a real film's.", "lower grain": {"plane": "(1 -4 1)", "along_x": "[1 0 -1]"}, "upper grain": {"plane": "(-11 -4 5)", "along_x": "[1 -4 -1]"}, "disorientation_deg": 35.4, "that_smallest_equivalent_rotation's_axis_from_the_boundary's_normal_deg": 18, "sigma": 27, "largest_strain_of_either_grain_in_the_plane_percent": 0.0, "r²SCAN_lattice_constants_A": [3.576, 3.576, 3.576]}, "guests_per_nm2": 1.23, "segregation_energy_eV": {"r²SCAN": -1.31, "PBEsol": -1.32, "RPBE": -1.12}, "resistance": {"r²SCAN": {"specific_resistance_fOhm_m2": 0.313, "conductance_per_fOhm_m2": 0.8353, "perfect_crystal's_ballistic_conductance_per_fOhm_m2": 1.13, "percent_of_channels_reflected": 26.1, "percent_that_must_reflect_for_want_of_a_channel_at_the_same_wavevector_of_this_cell": 3.0, "change_in_the_resistance_on_every_other_k_point_percent": -0.5}, "PBEsol": {"specific_resistance_fOhm_m2": 0.311, "conductance_per_fOhm_m2": 0.8382, "perfect_crystal's_ballistic_conductance_per_fOhm_m2": 1.13, "percent_of_channels_reflected": 26.1, "percent_that_must_reflect_for_want_of_a_channel_at_the_same_wavevector_of_this_cell": 3.0, "change_in_the_resistance_on_every_other_k_point_percent": -0.7}, "LAK": {"specific_resistance_fOhm_m2": 0.318, "conductance_per_fOhm_m2": 0.8302, "perfect_crystal's_ballistic_conductance_per_fOhm_m2": 1.13, "percent_of_channels_reflected": 26.4, "percent_that_must_reflect_for_want_of_a_channel_at_the_same_wavevector_of_this_cell": 3.0, "change_in_the_resistance_on_every_other_k_point_percent": -0.5}}, "its_range_across_methods_as_percent_of_their_mean": 2.4, "resistivity_that_one_such_boundary_across_a_line_every_10_nm_would_add_uOhm_cm": {"r²SCAN": 3.13, "PBEsol": 3.11, "LAK": 3.18}, "the_clean_boundary": {"r²SCAN_energy_J_m2": 1.03, "specific_resistance_fOhm_m2": {"r²SCAN": 0.167, "PBEsol": 0.168, "LAK": 0.171}}, "added_resistance": {"fOhm_m2": {"r²SCAN": 0.146, "PBEsol": 0.143, "LAK": 0.147}, "as_percent_of_the_clean": {"r²SCAN": 87.3, "PBEsol": 85.4, "LAK": 86.0}, "agreement": "Every method has the resistance rise.", "fOhm_m2_on_every_other_k_point": {"r²SCAN": 0.145, "PBEsol": 0.142, "LAK": 0.147}}, "the_boundary": {"about": "In r²SCAN, against the perfect crystal with as many atoms. An atom is disturbed if its dozen or so nearest neighbours lie, as a root mean square, over 0.25 Å from their places on either side. Those counts, the distances and the holes are of the host's atoms alone. A guest's neighbours reach to 1.25 times its shortest bond to another element, allowing for the atoms' sizes.", "guests": [{"height_over_the_boundary's_plane_A": -0.4, "neighbours_A": [["Cu", 1.98], ["Cu", 1.99], ["Cu", 1.99], ["Cu", 1.99], ["Cu", 2.05]], "Voronoi_volume_A3": 10.0, "Bader_charge_e": -1.1}], "the_guest_in_the_bulk": {"sort": "an added atom", "neighbours_A": [["Cu", 1.96], ["Cu", 1.96], ["Cu", 1.97], ["Cu", 1.97], ["Cu", 1.97], ["Cu", 1.97]], "Voronoi_volume_A3": 7.6, "Bader_charge_e": -1.17}, "farthest_that_a_host_atom_moved_A": 0.75, "with_the_guests": {"repeat's_area_A2": 81.4, "excess_volume_A3_per_A2": 0.38, "disturbed_atoms_per_nm2": 43.0, "thickness_of_their_layer_A": 5.8, "change_in_pairs_within_3.05_A_per_nm2": {"Cu–Cu": -17.2}, "shortest_distances_A": {"Cu–Cu": {"here": 2.3, "in_the_bulk": 2.53}}, "roomiest_hole's_distance_to_its_atoms_A": {"here": 2.0, "in_the_bulk": 1.79}}, "clean": {"repeat's_area_A2": 81.4, "excess_volume_A3_per_A2": 0.3, "disturbed_atoms_per_nm2": 46.7, "thickness_of_their_layer_A": 6.3, "change_in_pairs_within_3.05_A_per_nm2": {"Cu–Cu": -11.1}, "shortest_distances_A": {"Cu–Cu": {"here": 2.29, "in_the_bulk": 2.53}}, "roomiest_hole's_distance_to_its_atoms_A": {"here": 1.98, "in_the_bulk": 1.79}}}, "structure": {"repeat_in_the_plane_A": [[7.5851, 0.0, 0.0], [2.5284, 10.727, 0.0]], "lower_crystal": {"fills_the_heights_below_A": -0.211, "vectors_A": [[-2.5284, 0.0, 0.0], [0.0, -10.727, 0.0], [1.2642, -4.1716, 0.4214]], "atoms_A": [["Cu", 3.793, 10.727, 0.0]]}, "atoms_between_A": [["Cu", 6.308, 0.004, -0.001], ["Cu", 3.793, 0.0, 0.0], ["Cu", 1.277, -0.004, 0.001], ["Cu", 2.523, 6.559, 0.438], ["Cu", 7.572, 6.563, 0.439], ["Cu", 5.049, 6.565, 0.446], ["Cu", 3.81, 2.37, 0.813], ["Cu", 1.295, 2.371, 0.818], ["Cu", 6.337, 2.379, 0.827], ["Cu", 2.502, 8.932, 1.291], ["Cu", 7.558, 8.947, 1.306], ["Cu", 5.034, 8.939, 1.309], ["Cu", 3.803, 4.748, 1.658], ["Cu", 1.277, 4.756, 1.66], ["Cu", 6.329, 4.765, 1.663], ["Cu", 7.608, 0.567, 2.054], ["Cu", 5.058, 0.581, 2.093], ["Cu", 2.556, 0.573, 2.122], ["Cu", 8.818, 7.154, 2.531], ["Cu", 3.788, 7.134, 2.563], ["Cu", 6.315, 7.162, 2.576], ["Cu", 7.627, 2.987, 2.907], ["Cu", 5.05, 2.954, 2.936], ["Cu", 2.574, 2.932, 2.956], ["Cu", 3.718, 9.502, 3.419], ["Cu", 6.295, 9.525, 3.448], ["Cu", 8.785, 9.538, 3.472], ["Cu", 2.529, 5.288, 3.743], ["Cu", 5.087, 5.336, 3.748], ["Cu", 7.596, 5.38, 3.786], ["Cu", 6.418, 1.176, 4.069], ["Cu", 1.293, 1.143, 4.15], ["Cu", 3.893, 1.108, 4.276], ["Cu", 2.428, 7.717, 4.583], ["Cu", 5.088, 7.761, 4.717], ["Cu", 7.553, 7.746, 4.776], ["Cu", 6.313, 3.614, 4.963], ["Cu", 1.191, 3.55, 5.032], ["Cu", 3.879, 3.483, 5.166], ["Cu", 4.876, 10.089, 5.49], ["Cu", 3.848, 5.964, 5.666], ["Cu", 9.927, 10.271, 5.722], ["Cu", 7.44, 10.005, 5.764], ["Cu", 8.883, 5.853, 5.849], ["Cu", 6.426, 5.955, 6.054], ["Cu", 5.705, 1.589, 6.211], ["O", 2.447, 2.894, 6.424], ["Cu", 0.938, 1.598, 6.553], ["Cu", 3.435, 8.277, 6.617], ["Cu", 3.405, 1.119, 6.762], ["Cu", 5.934, 8.58, 7.189], ["Cu", 7.02, 3.444, 7.223], ["Cu", 8.237, 7.705, 7.281], ["Cu", 4.865, 4.599, 7.348], ["Cu", 2.78, 6.184, 7.703], ["Cu", 4.11, 10.297, 7.838], ["Cu", 6.926, 0.833, 8.117], ["Cu", 2.7, 3.714, 8.211], ["Cu", 8.209, 5.254, 8.32], ["Cu", 4.906, 2.321, 8.324], ["Cu", 7.257, 10.479, 8.422], ["Cu", 6.106, 6.475, 8.483], ["Cu", 9.575, 9.212, 8.669], ["Cu", 4.125, 7.891, 8.835], ["Cu", 2.763, 1.335, 9.138], ["Cu", 0.648, 2.702, 9.231], ["Cu", 6.179, 4.134, 9.445], ["Cu", 4.062, 5.472, 9.589], ["Cu", 7.368, 8.279, 9.615], ["Cu", 1.882, 6.965, 9.731], ["Cu", 5.36, 9.68, 9.907], ["Cu", 0.692, 0.306, 10.086], ["Cu", 6.16, 1.714, 10.29], ["Cu", 4.002, 3.142, 10.403], ["Cu", 1.892, 4.527, 10.44], ["Cu", 7.395, 5.923, 10.649], ["Cu", 5.336, 7.276, 10.826], ["Cu", 8.635, 10.038, 10.887], ["Cu", 3.197, 8.696, 10.947], ["Cu", 4.056, 0.725, 11.147], ["Cu", 1.918, 2.13, 11.345], ["Cu", 7.416, 3.515, 11.514], ["Cu", 5.306, 4.905, 11.677], ["Cu", 3.179, 6.306, 11.777], ["Cu", 8.633, 7.709, 11.904], ["Cu", 6.576, 9.072, 12.005], ["Cu", 4.484, 10.461, 12.171], ["Cu", 7.412, 1.1, 12.319], ["Cu", 5.293, 2.521, 12.474], ["Cu", 3.167, 3.929, 12.613], ["Cu", 8.66, 5.309, 12.743], ["Cu", 6.561, 6.694, 12.924], ["Cu", 4.458, 8.086, 13.039], ["Cu", 2.334, 9.472, 13.135], ["Cu", 5.299, 0.119, 13.251], ["Cu", 3.196, 1.524, 13.424], ["Cu", 1.08, 2.91, 13.594], ["Cu", 6.561, 4.306, 13.758], ["Cu", 4.442, 5.706, 13.89], ["Cu", 2.332, 7.097, 14.012], ["Cu", 7.816, 8.483, 14.152], ["Cu", 5.726, 9.863, 14.278], ["Cu", 1.09, 0.519, 14.414], ["Cu", 6.559, 1.91, 14.558], ["Cu", 4.446, 3.315, 14.708], ["Cu", 2.332, 4.709, 14.86], ["Cu", 7.82, 6.096, 15.012], ["Cu", 5.71, 7.488, 15.156], ["Cu", 3.602, 8.875, 15.27], ["Cu", 9.087, 10.259, 15.393], ["Cu", 4.454, 0.92, 15.528], ["Cu", 2.347, 2.311, 15.679], ["Cu", 7.822, 3.703, 15.843], ["Cu", 5.71, 5.103, 15.991], ["Cu", 3.595, 6.498, 16.131], ["Cu", 9.077, 7.886, 16.266], ["Cu", 6.976, 9.269, 16.397]], "upper_crystal": {"fills_the_heights_above_A": 16.467, "vectors_A": [[7.5851, 0.0, 0.0], [2.5284, 10.727, 0.0], [-2.107, 1.3905, 0.1405]], "atoms_A": [["Cu", 4.447, -1.458, 16.397]]}}, "run_times": ["relaxations of the guest in the boundary's holes, on the learned potential PET-MAD (230 atoms): 1,070 s on 32 vCPUs (AMD EPYC).", "r²SCAN relaxation of the boundary with its guest, in our DFT code (230 atoms): 14 s on one H200.", "r²SCAN single points of the grains' perfect crystals, in our DFT code, 2 runs (1 atoms): 10 to 14 s each on one H200.", "r²SCAN relaxation of the clean boundary, in our DFT code (228 atoms): 11 s on one H200.", "relaxations of the guest in the perfect crystal's holes, on the learned potential PET-MAD (145 atoms): 118 s on 16 vCPUs (AMD EPYC).", "r²SCAN relaxation of the guest in the perfect crystal, in our DFT code, 3 runs (144 to 145 atoms): 145 to 305 s each on 16 vCPUs (AMD EPYC).", "r²SCAN single point of the perfect supercell, in our DFT code (144 atoms): 45 s on 16 vCPUs (AMD EPYC).", "r²SCAN single point of the guest in the perfect crystal, in our DFT code (145 atoms): 108 s on one H200.", "r²SCAN single point of the perfect supercell, in our DFT code (144 atoms): 127 s on one H200.", "PBEsol relaxation of the bulk, in our DFT code (1 atoms): 6 s on 16 vCPUs (AMD EPYC).", "PBEsol single point of the guest in the perfect crystal, in our DFT code (145 atoms): 56 s on one H200.", "PBEsol single point of the perfect supercell, in our DFT code (144 atoms): 35 s on one H200.", "RPBE relaxation of the bulk, in our DFT code (1 atoms): 6 s on 16 vCPUs (AMD EPYC).", "RPBE single point of the guest in the perfect crystal, in our DFT code (145 atoms): 69 s on one H200.", "RPBE single point of the perfect supercell, in our DFT code (144 atoms): 41 s on one H200.", "r²SCAN single point of the bicrystal with its guests, in our DFT code (230 atoms): 70 s on one H200.", "PBEsol single point of the bicrystal with its guests, in our DFT code (230 atoms): 46 s on one H200.", "PBEsol single points of the grains' perfect crystals, in our DFT code (1 atoms): 10 s on one H200.", "RPBE single point of the bicrystal with its guests, in our DFT code (230 atoms): 42 s on one H200.", "RPBE single points of the grains' perfect crystals, in our DFT code (1 atoms): 10 s on one H200.", "r²SCAN single point of the bicrystal, in our DFT code (228 atoms): 74 s on one H200.", "PBEsol single point of the bicrystal, in our DFT code (228 atoms): 44 s on one H200.", "RPBE single point of the bicrystal, in our DFT code (228 atoms): 41 s on one H200.", "r²SCAN transmission in our DFT code, 2 runs (331 to 332 atoms): 204 to 216 s each on one H200.", "PBEsol transmission in our DFT code, 2 runs (331 to 332 atoms): 165 to 176 s each on one H200.", "LAK transmission in our DFT code, 2 runs (331 to 332 atoms): 223 to 230 s each on one H200.", "r²SCAN relaxation of the boundary with its guests taken out again, in our DFT code (228 atoms): 18 s on one H200."]}